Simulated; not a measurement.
{"formula": "TlPdScCl6", "space_group": "P312", "property": "band gap", "method": {"name": "HSE06, without phonons or spin–orbit coupling", "program": "dft", "known_error": "In our one test on a magnet of a 4d or 5d metal HSE06's gap was about 2 eV wider than the measured one, and in 44 magnetic insulators of 3d metals it missed by 0.7 eV on average."}, "notes": ["Whether the gap is direct is judged in the zone of the magnetic cell, which is twice as large as the crystal's primitive cell and folds its bands.", "Spin–orbit coupling, which is left out, may change this gap.", "The remaining notes are on the crystal's structure and ground state.", "r²SCAN+rVV10 can choose the wrong magnetic order, or give one to a crystal that really has none."], "values": {"band_gap_eV": 2.39, "gap_type": "indirect", "least_direct_gap_eV": 2.48, "band_gap_with_spin_orbit_eV": null}, "structure": {"cell": {"a": 6.458, "c": 6.982}, "sites": [["Tl", "1a", 0, 0, 0], ["Pd", "1d", "1/3", "2/3", 0.5], ["Sc", "1f", "2/3", "1/3", 0.5], ["Cl", "6l", 0.3682, 0.0033, 0.7059]], "relaxed_in": "r²SCAN+rVV10", "starting_structure": "a calculated one from the Alexandria database"}, "ground_state": {"method": "r²SCAN+rVV10", "program": "dft", "energy_above_hull_meV_per_atom": 59, "band_gap_eV": 1.32, "band_gap_with_spin_orbit_eV": 1.29, "magnetic_order": "antiferromagnetic"}, "notes_on_the_results": {"notes": ["HSE06 with spin–orbit coupling isn't set up here for magnets. The change that the coupling makes in r²SCAN+rVV10 would leave a gap of 2.36 eV, but what it does to this partly filled shell there needn't hold in HSE06."]}, "run_times": {"this_property": ["HSE06 single point with band energies (18 atoms, 18 k-points, bands at 7 k-points, spin-polarised): 1.9 min on 16 vCPUs (Intel Xeon)."]}}